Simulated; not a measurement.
{"series": "recombinative desorption, as a guest atom changes (reaction: NH₂* + H* → NH₃(g); crystal: GaN; face: (0001); cover of the other sites: H; at two neighbouring top atoms (Ga–NH₂ and Ga–H), with one top atom in four uncovered)", "what_changes": "a guest atom", "about": "These values are gathered from the members' own records, and the series may have further members that aren't given here. A pair of members is compared in the methods that have both. The methods disagree on it if two put it in opposite orders, each by more than any stated margin, and it's otherwise too close to tell if one is within that margin. Signs are counted likewise. A percentage is null where the mean size is within the margin. Agreement between methods doesn't show that they're right.", "quantities": [{"quantity": "the barrier from the lowest earlier minimum on the surface to the saddle, in eV", "methods_and_checks": ["Plane-wave PAW DFT on slabs in the DFT code, with no zero-point terms. A learned potential proposed the structures, r²SCAN+rVV10 converged them, and any other method is a single point on those. This sort of step missed our check against measurements. Against 6 measured barriers to the desorption of H₂ from Si, Ge and diamond, and of HCl and HBr from Ge, with zero-point terms added and the lowest of our mechanisms for each, r²SCAN+rVV10 was off by 0.33 eV on average (15% of their mean size), and too high in 4. On the same structures the error was 0.34 eV (15%) in HSE06-D3(BJ), 0.43 eV (19%) in rev-vdW-DF2, 0.49 eV (21%) in RPBE. Of 8 differences over 0.3 eV between those cases, r²SCAN+rVV10 had the right sign in 8, and was off by 0.63 eV (39%) on average. Most of the references rest on desorption peaks with an assumed prefactor, and are uncertain by about 15%. The largest misses, on diamond, are each for one mechanism. RPBE has no dispersion term, so can put a state that dispersion binds, as it does a large adsorbed molecule, far too high. The methods' agreement is therefore also counted without it."], "members": [{"member": "none", "note": "Its own record lists a doubt.", "r²SCAN+rVV10": 1.62, "HSE06-D3(BJ)": 1.69, "rev-vdW-DF2": 1.44, "RPBE": 1.4, "ωB97M-V": 1.89}, {"member": "with one Al atom in the nearest like top site that isn't bonded to the site", "note": "Its own record lists a doubt.", "r²SCAN+rVV10": 1.68, "HSE06-D3(BJ)": 1.76, "rev-vdW-DF2": 1.5, "RPBE": 1.46, "ωB97M-V": 1.95}, {"member": "with one In atom in the nearest like top site that isn't bonded to the site", "note": "Its own record lists a doubt.", "r²SCAN+rVV10": 1.67, "HSE06-D3(BJ)": 1.74, "rev-vdW-DF2": 1.49, "RPBE": 1.45, "ωB97M-V": 1.94}, {"member": "with one Mg atom in the nearest like top site that isn't bonded to the site", "note": "Its own record lists a doubt.", "r²SCAN+rVV10": 0.26, "HSE06-D3(BJ)": 0.24, "rev-vdW-DF2": 0.45, "RPBE": 0.51}, {"member": "with one Sc atom in the nearest like top site that isn't bonded to the site", "note": "Its own record lists a doubt.", "r²SCAN+rVV10": 2.27, "HSE06-D3(BJ)": 2.38, "rev-vdW-DF2": 2.05, "RPBE": 2.06}, {"member": "with one Si atom in the nearest like top site that isn't bonded to the site", "note": "Its own record lists a doubt.", "r²SCAN+rVV10": 1.81, "HSE06-D3(BJ)": 1.89, "rev-vdW-DF2": 1.62, "RPBE": 1.58}], "agreement": {"margin": 0.03, "all methods but RPBE": {"on_each_member's_sign": {"agree": 6, "disagree": 0}, "on_each_pair's_order": {"agree": 14, "disagree": 0, "too_close_to_tell": 1}}, "all methods": {"on_each_member's_sign": {"agree": 6, "disagree": 0}, "on_each_pair's_order": {"agree": 14, "disagree": 0, "too_close_to_tell": 1}}, "HSE06-D3(BJ) against r²SCAN+rVV10": {"on_each_member's_sign": {"agree": 6, "disagree": 0}, "on_each_pair's_order": {"agree": 14, "disagree": 0, "too_close_to_tell": 1}, "mean_difference": 0.065, "mean_absolute_difference_as_percent_of_the_mean_size": 4.6, "mean_absolute_difference_in_changes_between_members_as_percent_of_their_mean_size": 6.5}, "rev-vdW-DF2 against r²SCAN+rVV10": {"on_each_member's_sign": {"agree": 6, "disagree": 0}, "on_each_pair's_order": {"agree": 14, "disagree": 0, "too_close_to_tell": 1}, "mean_difference": -0.127, "mean_absolute_difference_as_percent_of_the_mean_size": 12.2, "mean_absolute_difference_in_changes_between_members_as_percent_of_their_mean_size": 19.6}, "ωB97M-V against r²SCAN+rVV10": {"on_each_member's_sign": {"agree": 3, "disagree": 0}, "on_each_pair's_order": {"agree": 2, "disagree": 0, "too_close_to_tell": 1}, "mean_difference": 0.27, "mean_absolute_difference_as_percent_of_the_mean_size": 16.3, "mean_absolute_difference_in_changes_between_members_as_percent_of_their_mean_size": 0.0}, "RPBE against r²SCAN+rVV10": {"on_each_member's_sign": {"agree": 6, "disagree": 0}, "on_each_pair's_order": {"agree": 14, "disagree": 0, "too_close_to_tell": 1}, "mean_difference": -0.142, "mean_absolute_difference_as_percent_of_the_mean_size": 14.5, "mean_absolute_difference_in_changes_between_members_as_percent_of_their_mean_size": 22.9}}}, {"quantity": "the largest rise on the whole way from the reactants to the products, any desorption included, in eV", "methods_and_checks": ["Plane-wave PAW DFT on slabs in the DFT code, with no zero-point terms. A learned potential proposed the structures, r²SCAN+rVV10 converged them, and any other method is a single point on those. This sort of step missed our check against measurements. Against 6 measured barriers to the desorption of H₂ from Si, Ge and diamond, and of HCl and HBr from Ge, with zero-point terms added and the lowest of our mechanisms for each, r²SCAN+rVV10 was off by 0.33 eV on average (15% of their mean size), and too high in 4. On the same structures the error was 0.34 eV (15%) in HSE06-D3(BJ), 0.43 eV (19%) in rev-vdW-DF2, 0.49 eV (21%) in RPBE. Of 8 differences over 0.3 eV between those cases, r²SCAN+rVV10 had the right sign in 8, and was off by 0.63 eV (39%) on average. Most of the references rest on desorption peaks with an assumed prefactor, and are uncertain by about 15%. The largest misses, on diamond, are each for one mechanism. RPBE has no dispersion term, so can put a state that dispersion binds, as it does a large adsorbed molecule, far too high. The methods' agreement is therefore also counted without it."], "members": [{"member": "none", "note": "Its own record lists a doubt.", "r²SCAN+rVV10": 2.86, "HSE06-D3(BJ)": 2.95, "rev-vdW-DF2": 2.64, "RPBE": 2.05, "ωB97M-V": 3.11}, {"member": "with one Al atom in the nearest like top site that isn't bonded to the site", "note": "Its own record lists a doubt.", "r²SCAN+rVV10": 2.95, "HSE06-D3(BJ)": 3.05, "rev-vdW-DF2": 2.72, "RPBE": 2.13, "ωB97M-V": 3.2}, {"member": "with one In atom in the nearest like top site that isn't bonded to the site", "note": "Its own record lists a doubt.", "r²SCAN+rVV10": 2.89, "HSE06-D3(BJ)": 2.98, "rev-vdW-DF2": 2.66, "RPBE": 2.06, "ωB97M-V": 3.14}, {"member": "with one Mg atom in the nearest like top site that isn't bonded to the site", "note": "Its own record lists a doubt.", "r²SCAN+rVV10": 1.46, "HSE06-D3(BJ)": 1.48, "rev-vdW-DF2": 1.28, "RPBE": 0.78}, {"member": "with one Sc atom in the nearest like top site that isn't bonded to the site", "note": "Its own record lists a doubt.", "r²SCAN+rVV10": 3.05, "HSE06-D3(BJ)": 3.07, "rev-vdW-DF2": 2.63, "RPBE": 2.11}, {"member": "with one Si atom in the nearest like top site that isn't bonded to the site", "note": "Its own record lists a doubt.", "r²SCAN+rVV10": 2.81, "HSE06-D3(BJ)": 2.9, "rev-vdW-DF2": 2.55, "RPBE": 1.97}], "agreement": {"margin": 0.03, "all methods but RPBE": {"on_each_member's_sign": {"agree": 6, "disagree": 0}, "on_each_pair's_order": {"agree": 11, "disagree": 1, "too_close_to_tell": 3}}, "all methods": {"on_each_member's_sign": {"agree": 6, "disagree": 0}, "on_each_pair's_order": {"agree": 11, "disagree": 1, "too_close_to_tell": 3}}, "HSE06-D3(BJ) against r²SCAN+rVV10": {"on_each_member's_sign": {"agree": 6, "disagree": 0}, "on_each_pair's_order": {"agree": 13, "disagree": 0, "too_close_to_tell": 2}, "mean_difference": 0.0683, "mean_absolute_difference_as_percent_of_the_mean_size": 2.6, "mean_absolute_difference_in_changes_between_members_as_percent_of_their_mean_size": 7.3}, "rev-vdW-DF2 against r²SCAN+rVV10": {"on_each_member's_sign": {"agree": 6, "disagree": 0}, "on_each_pair's_order": {"agree": 11, "disagree": 1, "too_close_to_tell": 3}, "mean_difference": -0.257, "mean_absolute_difference_as_percent_of_the_mean_size": 9.6, "mean_absolute_difference_in_changes_between_members_as_percent_of_their_mean_size": 15.7}, "ωB97M-V against r²SCAN+rVV10": {"on_each_member's_sign": {"agree": 3, "disagree": 0}, "on_each_pair's_order": {"agree": 2, "disagree": 0, "too_close_to_tell": 1}, "mean_difference": 0.25, "mean_absolute_difference_as_percent_of_the_mean_size": 8.6, "mean_absolute_difference_in_changes_between_members_as_percent_of_their_mean_size": 0.0}, "RPBE against r²SCAN+rVV10": {"on_each_member's_sign": {"agree": 6, "disagree": 0}, "on_each_pair's_order": {"agree": 13, "disagree": 0, "too_close_to_tell": 2}, "mean_difference": -0.82, "mean_absolute_difference_as_percent_of_the_mean_size": 30.7, "mean_absolute_difference_in_changes_between_members_as_percent_of_their_mean_size": 16.7}}}, {"quantity": "the reaction energy, in eV"}]}